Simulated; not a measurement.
{"formula": "Rb5BrCl4", "space_group": "C2/m", "property": "band gap", "method": {"name": "HSE06, without phonons or spin–orbit coupling, but for the values that name the coupling", "program": "dft"}, "values": {"band_gap_eV": 5.86, "gap_type": "direct", "valence_top_at": "Γ", "conduction_bottom_at": "Γ", "least_direct_gap_eV": 5.86, "band_gap_with_spin_orbit_eV": 5.77}, "structure": {"cell": {"a": 15.492, "b": 4.671, "c": 11.444, "beta": 119.49}, "sites": [["Rb", "2a", 0, 0, 0], ["Rb", "4i", 0.2021, 0, 0.8071], ["Rb", "4i", 0.3947, 0, 0.6042], ["Br", "2c", 0, 0, 0.5], ["Cl", "4i", 0.2019, 0, 0.2966], ["Cl", "4i", 0.4023, 0, 0.1007]], "relaxed_in": "r²SCAN+rVV10", "starting_structure": "a calculated one from the Alexandria database"}, "ground_state": {"method": "r²SCAN+rVV10", "program": "dft", "energy_above_hull_meV_per_atom": 7, "band_gap_eV": 5.14, "magnetic_order": "none"}, "notes_on_the_results": {"notes": ["The gap with spin–orbit coupling is HSE06's, less the 0.09 eV that the coupling takes from the gap in r²SCAN on this structure."], "on_the_method": {"known_error": "In our tests on ten ionic halides to which it gave 4 to 6 eV, HSE06 was 1.1 to 2.6 eV narrower than the measured band gap."}}, "run_times": {"this_property": ["HSE06 single point with band energies (10 atoms, 24 k-points, bands at 3 k-points): 18 s on 16 vCPUs (Intel Xeon).", "r²SCAN single point, 2 runs (10 atoms): 6 s (30 k-points) and 10 s (108 k-points) on 4 vCPUs (AMD EPYC).", "r²SCAN single point with band energies (10 atoms, 30 k-points, bands at 63 k-points): 6 s on 16 vCPUs (AMD EPYC).", "r²SCAN single point with band energies (10 atoms, 30 k-points, bands at 5 k-points): 5 s on 4 vCPUs (AMD EPYC).", "r²SCAN+SOC single point with band energies (10 atoms, 30 k-points, with a search for the band edges over many further k-points): 9 s on 16 vCPUs (AMD EPYC).", "Together these used 10 vCPU-minutes.", "Of these, the runs added for a study of the band edges with spin–orbit coupling (methods run: r²SCAN, r²SCAN+SOC) used 5.4 vCPU-minutes.", "A calculation may also rest on runs that weren't added for it."]}}